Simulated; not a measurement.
{"subject": "Diffusion of P along the (10-13)[1-210] symmetric tilt boundary of Ru (hcp)", "series": ["Solutes and the host's own atoms diffusing along the (10-13)[1-210] symmetric tilt boundary of Ru (hcp), in which the moving element changes", "Diffusion of P along grain boundaries of Ru (hcp), in which the boundary changes", "Diffusion of P along the (10-13)[1-210] symmetric tilt boundary of metals, in which the host changes"], "method": "Plane-wave PAW r²SCAN, at a cutoff of 450 eV, with no spin–orbit coupling, zero-point energy, tunnelling or entropy. The periodic cell has 132 sites and one defect, 8.1 Å from its images. Its size is fixed, as are the atoms at its second boundary, 13.5 Å away. The perfect crystal's cell has 96 sites, and meshes that are about as dense. A learned potential proposed the defect's forms and the hops between them, some of several atoms at once, within about 4.5 Å of the boundary. An optimiser of ours then relaxed on r²SCAN's forces the forms that might be lowest, and the forms and saddles of the lowest routes, aiming at 0.03 eV/Å, on 6 k-points and with a Gaussian smearing of 0.25 eV. Those runs had no spin. It passed by those of the host's hops that the potential, corrected by the case's DFT results, put about 0.3 eV or more under their route's top. Hops in which atoms pass from site to site in a ring round the cell were left out. Each relaxed hop was traced from end to end, in steps that move no atom by more than about 1 Å, so a short one may have no points but its ends and its top. No frequencies were calculated. Each energy is a single point on 30 k-points, with a search for lower electronic states, extrapolated from a smearing of 0.15 eV. There the program solves a few k-points and interpolates to the rest, and the search's trials take a coarser mesh. The other methods are such single points on r²SCAN's deciding structures, on 30 k-points, scaled to their own volume of Ru: PBEsol (360 eV, lengths × 0.9954) and RPBE (360 eV, lengths × 1.0116). Lengths, charges and moments are r²SCAN's. A route is a chain of hops that carries P on without end, at least partly along the named direction, and its migration barrier is its highest point over that defect's lowest form. A guest and its vacancy or extra atom travel together, within about half the cell's width, so routes on which they part are left out. Each activation energy counts from the lowest state in its own cell, so where the boundary binds the mover it can have a higher one than the crystal and still carry more. An activation energy adds the cost of forming that defect from the lowest state of P in the same cell, with the host's atoms taken from or given to the perfect crystal.", "known_errors": "In random cases without a gap, a second search, twice as hard and on another potential, changed the easiest direction's value by 0.03 eV on average (2% of the mean value), and by over 0.1 eV in 4 of 32, and the other direction's by 0.02 eV on average (1% of the mean value), and by over 0.1 eV in 3 of 32. In tests, mostly of metals' grain boundaries, a new search in a cell of about twice the area changed the easiest direction's value by 0.15 eV on average (8% of the mean value), and by over 0.1 eV in 7 of 12, and the other direction's by 0.13 eV on average (6% of the mean value), and by over 0.1 eV in 3 of 11. One ordered boundary or interface at 0 K isn't a real one, which is more disordered and has many routes.", "lab_check": "This sort missed its lab check, of activation energies in metals. Differences between guests in one metal were off by 0.41 eV, or 148% of their measured size. Differences between metals' self-diffusion were off by 0.50 eV, or 54% of their measured size. Most guests' measurements are of the triple product, which includes segregation, and were compared with the route's top over the guest in the perfect crystal. The median of three of our higher-energy boundaries stood for a polycrystal. Each was taken in its easiest direction, though a real polycrystal needs the harder ones too.", "clean_boundary": {"method": "r²SCAN", "crystal": "hcp", "disorientation_deg": 62.47, "energy_J_m2": 0.772, "excess_volume_A": 0.11, "work_of_separation_J_m2": 5.85, "roomiest_hole_radius_A": 2.06, "roomiest_hole_radius_in_the_bulk_A": 1.89, "repeat_in_coincidence_cells": 1, "found_by": "A search of 1,768 trials on interatomic potentials, ranked by the learned PET-MAD, varied the grains' slide, the boundary's number of atoms and its repeat, at the crystal's composition. r²SCAN relaxed the lowest candidates, and this is the lowest of those that ended soundly, or the simplest that ties with it."}, "doubts": ["Some of these results are doubtful; see the notes after them."], "in_the_perfect_crystal": [{"defect": "P on a site", "searched": {"PET-MAD": {"starts": 5, "forms": 1}, "r²SCAN": {"forms": 1}}, "forms": [{"form": "A", "P": {"neighbours_A": {"Ru": [2.63, 2.63, 2.63, 2.63, 2.63, 2.64, 2.71, 2.72, 2.72, 2.72, 2.73, 2.73]}, "next_atom_beyond_those_A": 3.78, "Voronoi_volume_A3": 13.5, "from_the_nearest_Ru_site_A": 0.01, "Bader_charge_e": -0.37}, "over_the_lowest_form_eV": {"r²SCAN": 0.0}}], "lowest_form_over_the_lowest_state_of_P_here_eV": {"r²SCAN": 0.0, "PBEsol": 0.0, "RPBE": 0.0}}, {"defect": "P in place of Ru, with one Ru vacancy", "searched": {"PET-MAD": {"starts": 40, "forms": 12, "paths": 40}, "r²SCAN": {"forms": 3, "paths": 2, "further_tops_looked_at": 1}}, "forms": [{"form": "A", "P": {"neighbours_A": {"Ru": [2.57, 2.57, 2.58, 2.58, 2.66, 2.69, 2.69, 2.72, 2.72, 2.81, 2.81]}, "next_atom_beyond_those_A": 3.72, "Voronoi_volume_A3": 14.6, "from_the_nearest_Ru_site_A": 0.11, "Bader_charge_e": -0.38}, "emptiest_Ru_site_before_it_was_emptied": {"neighbours_A": {"Ru": [2.64, 2.64, 2.64, 2.64, 2.64, 2.64, 2.7, 2.7, 2.7, 2.7, 2.7, 2.7]}, "next_atom_beyond_those_A": 3.78, "Voronoi_volume_A3": 13.5}, "nearest_atom_to_that_site_now_A": 2.54, "P_to_that_A": 2.54, "over_the_lowest_form_eV": {"r²SCAN": 0.0}}, {"form": "B", "P": {"neighbours_A": {"Ru": [2.31, 2.32, 2.32, 2.32]}, "next_atom_beyond_those_A": 3.02, "Voronoi_volume_A3": 16.4, "from_the_nearest_Ru_site_A": 1.31, "Bader_charge_e": -0.11}, "emptiest_Ru_site_before_it_was_emptied": {"neighbours_A": {"Ru": [2.64, 2.64, 2.64, 2.64, 2.64, 2.64, 2.7, 2.7, 2.7, 2.7, 2.7, 2.7]}, "next_atom_beyond_those_A": 3.78, "Voronoi_volume_A3": 13.5}, "nearest_atom_to_that_site_now_A": 1.33, "P_to_that_A": 1.33, "over_the_lowest_form_eV": {"r²SCAN": 0.08}}, {"form": "C", "P": {"neighbours_A": {"Ru": [2.57, 2.58, 2.59, 2.59, 2.59, 2.6, 2.69, 2.7, 2.75, 2.85, 2.86]}, "next_atom_beyond_those_A": 3.66, "Voronoi_volume_A3": 14.4, "from_the_nearest_Ru_site_A": 0.16, "Bader_charge_e": -0.39}, "emptiest_Ru_site_before_it_was_emptied": {"neighbours_A": {"Ru": [2.64, 2.64, 2.64, 2.64, 2.64, 2.64, 2.7, 2.7, 2.7, 2.7, 2.7, 2.7]}, "next_atom_beyond_those_A": 3.78, "Voronoi_volume_A3": 13.5}, "nearest_atom_to_that_site_now_A": 2.61, "P_to_that_A": 2.71, "over_the_lowest_form_eV": {"r²SCAN": 0.09}}], "lowest_form_over_the_lowest_state_of_P_here_eV": {"r²SCAN": 2.3, "PBEsol": 2.54, "RPBE": 2.17}, "main_hops": [{"hop": 1, "between_forms": ["A", "B"], "atoms_that_move_A": [["P", 1.21]], "P_at_the_top": {"neighbours_A": {"Ru": [2.35, 2.35, 2.35, 2.35]}, "next_atom_beyond_those_A": 2.86, "Voronoi_volume_A3": 16.2, "Bader_charge_e": -0.17}, "top_over_its_two_ends_eV": {"r²SCAN": [0.1, 0.02]}, "top_over_the_lowest_form_eV": {"r²SCAN": 0.1}}, {"hop": 2, "between_forms": ["A", "C"], "atoms_that_move_A": [["Ru", 2.57]], "Ru_at_the_top": {"neighbours_A": {"P": [2.25], "Ru": [2.42, 2.54, 2.72, 2.74, 2.82]}, "next_atom_beyond_those_A": 2.93, "Voronoi_volume_A3": 17.3, "Bader_charge_e": 0.05}, "top_over_its_two_ends_eV": {"r²SCAN": [1.32, 1.23]}, "top_over_the_lowest_form_eV": {"r²SCAN": 1.32}}], "lowest_route_in_any_direction": {"hops_in_a_repeat": 8, "repeat_A": 4.26, "highest_hop": 2, "migration_barrier_eV": {"r²SCAN": 1.32, "PBEsol": 1.42, "RPBE": 1.18}}}, {"defect": "P as an interstitial, or on a site beside an interstitial Ru atom", "searched": {"PET-MAD": {"starts": 87, "forms": 15, "paths": 246}, "r²SCAN": {"forms": 2, "paths": 1, "further_tops_looked_at": 11}}, "forms": [{"form": "A", "P": {"neighbours_A": {"Ru": [2.13, 2.13, 2.13, 2.13, 2.13, 2.13]}, "next_atom_beyond_those_A": 3.34, "Voronoi_volume_A3": 9.7, "from_the_nearest_Ru_site_A": 1.89, "Bader_charge_e": 0.13}, "over_the_lowest_form_eV": {"r²SCAN": 0.0}}], "lowest_form_over_the_lowest_state_of_P_here_eV": {"r²SCAN": 3.06, "PBEsol": 3.37, "RPBE": 2.77}, "main_hops": [{"hop": 1, "between_forms": ["A", "A"], "atoms_that_move_A": [["P", 2.71]], "P_at_the_top": {"neighbours_A": {"Ru": [2.04, 2.07, 2.07, 2.17]}, "next_atom_beyond_those_A": 2.85, "Voronoi_volume_A3": 11.5, "Bader_charge_e": 0.52}}], "lowest_route_in_any_direction": {"hops_in_a_repeat": 1, "repeat_A": 2.7, "highest_hop": 1}}], "at_the_boundary": [{"defect": "P on a site", "searched": {"PET-MAD": {"starts": 24, "forms": 8}, "r²SCAN": {"forms": 1}}, "forms": [{"form": "A", "P": {"height_A": 1.33, "neighbours_A": {"Ru": [2.41, 2.49, 2.5, 2.51, 2.62, 2.63, 2.74, 2.77, 2.77, 2.88, 2.88]}, "next_atom_beyond_those_A": 3.69, "Voronoi_volume_A3": 13.6, "from_the_nearest_Ru_site_A": 0.15, "Bader_charge_e": -0.35}, "over_the_lowest_form_eV": {"r²SCAN": 0.0}}], "lowest_form_over_the_lowest_state_of_P_here_eV": {"r²SCAN": 0.0, "PBEsol": 0.0, "RPBE": 0.0}}, {"defect": "P in place of Ru, with one Ru vacancy", "searched": {"PET-MAD": {"starts": 174, "forms": 161, "paths": 460}, "r²SCAN": {"forms": 17, "paths": 16, "further_tops_looked_at": 22}}, "forms": [{"form": "A", "P": {"height_A": 0.71, "neighbours_A": {"Ru": [2.3, 2.34, 2.35, 2.42, 2.65, 2.66, 2.79]}, "next_atom_beyond_those_A": 3.34, "Voronoi_volume_A3": 15.7, "from_the_nearest_Ru_site_A": 1.49, "Bader_charge_e": -0.23}, "emptiest_Ru_site_before_it_was_emptied": {"height_A": 1.26, "neighbours_A": {"Ru": [2.51, 2.6, 2.6, 2.6, 2.65, 2.65, 2.7, 2.7, 2.7, 2.7, 2.78]}, "next_atom_beyond_those_A": 3.69, "Voronoi_volume_A3": 13.8}, "nearest_atom_to_that_site_now_A": 1.5, "P_to_that_A": 1.5, "over_the_lowest_form_eV": {"r²SCAN": 0.0}}, {"form": "B", "P": {"height_A": 1.32, "neighbours_A": {"Ru": [2.38, 2.48, 2.51, 2.52, 2.61, 2.63, 2.71, 2.74, 2.8, 2.88, 2.89]}, "next_atom_beyond_those_A": 3.61, "Voronoi_volume_A3": 13.5, "from_the_nearest_Ru_site_A": 0.15, "Bader_charge_e": -0.35}, "emptiest_Ru_site_before_it_was_emptied": {"height_A": 1.26, "neighbours_A": {"Ru": [2.51, 2.6, 2.6, 2.6, 2.65, 2.65, 2.7, 2.7, 2.7, 2.7, 2.78]}, "next_atom_beyond_those_A": 3.69, "Voronoi_volume_A3": 13.8}, "nearest_atom_to_that_site_now_A": 2.36, "P_to_that_A": 3.74, "over_the_lowest_form_eV": {"r²SCAN": 0.49}}, {"form": "C", "P": {"height_A": 0.7, "neighbours_A": {"Ru": [2.27, 2.3, 2.32, 2.57, 2.89, 2.93, 2.95, 2.97]}, "next_atom_beyond_those_A": 3.53, "Voronoi_volume_A3": 17.0, "from_the_nearest_Ru_site_A": 1.35, "Bader_charge_e": -0.13}, "emptiest_Ru_site_before_it_was_emptied": {"height_A": 0.0, "neighbours_A": {"Ru": [2.7, 2.7, 2.71, 2.71, 2.71, 2.71, 2.73, 2.73, 2.73, 2.73, 2.78, 2.78]}, "next_atom_beyond_those_A": 3.77, "Voronoi_volume_A3": 14.6}, "nearest_atom_to_that_site_now_A": 1.38, "P_to_that_A": 1.38, "over_the_lowest_form_eV": {"r²SCAN": 1.7}}, {"form": "D", "P": {"height_A": 1.1, "neighbours_A": {"Ru": [2.3, 2.31, 2.38, 2.4]}, "next_atom_beyond_those_A": 2.99, "Voronoi_volume_A3": 17.5, "from_the_nearest_Ru_site_A": 1.3, "Bader_charge_e": -0.16}, "emptiest_Ru_site_before_it_was_emptied": {"height_A": 2.32, "neighbours_A": {"Ru": [2.6, 2.65, 2.65, 2.67, 2.67, 2.69, 2.7, 2.7, 2.73, 2.73, 2.73, 2.73]}, "next_atom_beyond_those_A": 3.75, "Voronoi_volume_A3": 13.7}, "nearest_atom_to_that_site_now_A": 1.43, "P_to_that_A": 1.43, "over_the_lowest_form_eV": {"r²SCAN": 1.81}}], "main_hops": [{"hop": 1, "between_forms": ["A", "B"], "atoms_that_move_A": [["Ru", 2.25], ["P", 1.5]], "P_at_the_top": {"height_A": 1.27, "neighbours_A": {"Ru": [2.36, 2.4, 2.46, 2.49, 2.51, 2.66, 2.74, 2.75, 2.83, 3.01]}, "next_atom_beyond_those_A": 3.41, "Voronoi_volume_A3": 13.7, "Bader_charge_e": -0.3, "moment_muB": 0.0}, "top_over_its_two_ends_eV": {"r²SCAN": [1.49, 0.99]}, "top_over_the_lowest_form_eV": {"r²SCAN": 1.49}}, {"hop": 2, "between_forms": ["one that isn't listed", "one that isn't listed"], "atoms_that_move_A": [["Ru", 2.83]], "Ru_at_the_top": {"height_A": 0.7, "neighbours_A": {"P": [2.25], "Ru": [2.58, 2.58, 2.68, 2.69, 2.78, 2.84, 2.96, 3.03]}, "next_atom_beyond_those_A": 3.53, "Voronoi_volume_A3": 17.4, "Bader_charge_e": 0.02}, "top_over_the_lowest_form_eV": {"r²SCAN": 2.76}}, {"hop": 3, "between_forms": ["one that isn't listed", "one that isn't listed"], "atoms_that_move_A": [["Ru", 2.67]], "Ru_at_the_top": {"height_A": 1.62, "neighbours_A": {"P": [2.24], "Ru": [2.52, 2.58, 2.64, 2.66, 2.67]}, "next_atom_beyond_those_A": 2.95, "Voronoi_volume_A3": 16.7, "Bader_charge_e": 0.03}, "top_over_the_lowest_form_eV": {"r²SCAN": 2.77}}, {"hop": 4, "between_forms": ["D", "C"], "atoms_that_move_A": [["Ru", 2.55], ["P", 1.36]], "P_at_the_top": {"height_A": 0.43, "neighbours_A": {"Ru": [2.26, 2.37, 2.43, 2.5, 2.63, 2.64, 2.7, 2.77]}, "next_atom_beyond_those_A": 2.93, "Voronoi_volume_A3": 13.5, "Bader_charge_e": -0.26}, "top_over_its_two_ends_eV": {"r²SCAN": [1.01, 1.11]}, "top_over_the_lowest_form_eV": {"r²SCAN": 2.82}}], "lowest_route_along_[1-210]": {"hops_in_a_repeat": 6, "repeat_A": {"[1-210]": 2.7, "[30-3-2]": 0.0}, "highest_hop": 1, "migration_barrier_eV": {"r²SCAN": 1.49, "PBEsol": 1.43, "RPBE": 1.36}}, "lowest_route_along_[30-3-2]": {"hops_in_a_repeat": 14, "repeat_A": {"[1-210]": 1.35, "[30-3-2]": 8.22}, "highest_hop": 4, "migration_barrier_eV": {"r²SCAN": 2.82, "PBEsol": 2.86, "RPBE": 2.58}}}, {"defect": "P as an interstitial, or on a site beside an interstitial Ru atom", "searched": {"PET-MAD": {"starts": 140, "forms": 30, "paths": 406}, "r²SCAN": {"forms": 8, "paths": 7, "further_tops_looked_at": 20}}, "forms": [{"form": "A", "P": {"height_A": 0.0, "neighbours_A": {"Ru": [2.21, 2.21, 2.22, 2.23, 2.23, 2.23]}, "next_atom_beyond_those_A": 2.62, "Voronoi_volume_A3": 10.0, "from_the_nearest_Ru_site_A": 2.04, "Bader_charge_e": -0.16}, "over_the_lowest_form_eV": {"r²SCAN": 0.0}}, {"form": "B", "P": {"height_A": 0.0, "neighbours_A": {"Ru": [2.09, 2.13, 2.13]}, "next_atom_beyond_those_A": 2.41, "Voronoi_volume_A3": 11.1, "from_the_nearest_Ru_site_A": 1.24, "Bader_charge_e": 0.05}, "host_atoms_well_off_their_sites": 1, "over_the_lowest_form_eV": {"r²SCAN": 1.99}}, {"form": "C", "P": {"height_A": 1.74, "neighbours_A": {"Ru": [2.19, 2.24, 2.26, 2.35, 2.45, 2.56]}, "next_atom_beyond_those_A": 2.8, "Voronoi_volume_A3": 12.4, "from_the_nearest_Ru_site_A": 0.61, "Bader_charge_e": -0.13}, "Ru_atom_farthest_off_a_site": {"height_A": 0.23, "neighbours_A": {"P": [2.19], "Ru": [2.27, 2.35, 2.36, 2.47, 2.56, 2.61, 2.68]}, "next_atom_beyond_those_A": 2.92, "Voronoi_volume_A3": 11.7, "from_the_nearest_Ru_site_A": 1.6}, "P_to_that_A": 2.19, "host_atoms_well_off_their_sites": 1, "over_the_lowest_form_eV": {"r²SCAN": 2.62}}], "main_hops": [{"hop": 1, "between_forms": ["B", "B"], "atoms_that_move_A": [["Ru", 1.2], ["P", 0.9]], "P_at_the_top": {"height_A": 0.0, "neighbours_A": {"Ru": [2.13, 2.18, 2.18, 2.18, 2.18, 2.39]}, "next_atom_beyond_those_A": 3.1, "Voronoi_volume_A3": 10.8, "Bader_charge_e": 0.06}, "top_over_its_two_ends_eV": {"r²SCAN": [0.57, 0.57]}, "top_over_the_lowest_form_eV": {"r²SCAN": 2.55}}, {"hop": 2, "between_forms": ["C", "A"], "atoms_that_move_A": [["P", 2.24], ["Ru", 1.62]], "P_at_the_top": {"height_A": 0.75, "neighbours_A": {"Ru": [2.14, 2.17, 2.37, 2.43, 2.48, 2.61]}, "next_atom_beyond_those_A": 2.76, "Voronoi_volume_A3": 12.9, "Bader_charge_e": -0.13}, "top_over_its_two_ends_eV": {"r²SCAN": [1.31, 3.94]}, "top_over_the_lowest_form_eV": {"r²SCAN": 3.94}}], "lowest_route_along_[1-210]": {"hops_in_a_repeat": 3, "repeat_A": {"[1-210]": 2.7, "[30-3-2]": 0.0}, "highest_hop": 1, "migration_barrier_eV": {"r²SCAN": 2.55, "PBEsol": 2.64, "RPBE": 2.35}}, "lowest_route_along_[30-3-2]": {"hops_in_a_repeat": 5, "repeat_A": {"[1-210]": 1.35, "[30-3-2]": 8.22}, "highest_hop": 2, "migration_barrier_eV": {"r²SCAN": 3.94, "PBEsol": 4.06, "RPBE": 3.68}}}], "result": {"in the perfect crystal": {"carried_in_r²SCAN_by": "P in place of Ru, with one Ru vacancy", "activation_energy_eV": {"r²SCAN": 3.62, "PBEsol": 3.96, "RPBE": 3.35}}, "along [1-210]": {"carried_in_r²SCAN_by": "P as an interstitial, or on a site beside an interstitial Ru atom", "activation_energy_eV": {"r²SCAN": 2.81, "PBEsol": 3.04, "RPBE": 2.54}}, "along [30-3-2]": {"carried_in_r²SCAN_by": "P in place of Ru, with one Ru vacancy", "activation_energy_eV": {"r²SCAN": 4.2, "PBEsol": 4.47, "RPBE": 3.86}}, "segregation_energy_eV_negative_if_bound": {"r²SCAN": -1.11, "PBEsol": -1.08, "RPBE": -1.03}, "easiest_top_over_the_lowest_state_in_the_perfect_crystal_eV": {"r²SCAN": 1.7, "PBEsol": 1.96, "RPBE": 1.51}, "easiest_direction_less_the_perfect_crystal_eV": {"r²SCAN": -0.81, "PBEsol": -0.92, "RPBE": -0.81}, "agreement": "The methods agree on the sign. In r²SCAN, PBEsol and RPBE the activation energy is lower along the boundary. They span 0.11 eV, or 12% of the largest.", "with_the_segregation_energy_counted": {"about": "That difference plus the segregation energy is the change in the activation energy of the flux of P, while it's dilute and in equilibrium with the perfect crystal. A strongly bound one soon fills its sites, and then gains less.", "easiest_direction_less_the_perfect_crystal_eV": {"r²SCAN": -1.92, "PBEsol": -2.0, "RPBE": -1.84}, "agreement": "The methods agree on the sign. In r²SCAN, PBEsol and RPBE that flux has a lower activation energy along the boundary. They span 0.16 eV, or 8% of the largest."}, "log10_rates": {"about": "The common logarithm of (kT/h) exp(−E/kT), per second, with that activation energy as E. The prefactor is assumed, and entropies and correlation are left out, so it may be off by a few powers of ten.", "at_100_C": {"easiest direction": {"r²SCAN": -25.1, "PBEsol": -28.2, "RPBE": -21.4, "spread": 6.8}, "perfect crystal": {"r²SCAN": -36.0, "PBEsol": -40.6, "RPBE": -32.4, "spread": 8.2}}, "at_400_C": {"easiest direction": {"r²SCAN": -7.9, "PBEsol": -9.6, "RPBE": -5.9, "spread": 3.7}, "perfect crystal": {"r²SCAN": -14.0, "PBEsol": -16.5, "RPBE": -11.9, "spread": 4.6}}}}, "structures": {"of": "P as an interstitial, or on a site beside an interstitial Ru atom, at the boundary, relaxed in r²SCAN", "cell_A": [[8.1123, 0.0, 0.0], [4.0562, 8.2173, 0.0], [0.0, 0.0, 26.9493]], "boundary_at_z_A": 13.47, "symbols": "Ru Ru Ru Ru Ru Ru Ru Ru Ru Ru Ru Ru Ru Ru Ru Ru Ru Ru Ru Ru Ru Ru Ru Ru Ru Ru Ru Ru Ru Ru Ru Ru Ru Ru Ru Ru Ru Ru Ru Ru Ru Ru Ru Ru Ru Ru Ru Ru Ru Ru Ru Ru Ru Ru Ru Ru Ru Ru Ru Ru Ru Ru Ru Ru Ru Ru Ru Ru Ru Ru Ru Ru Ru Ru Ru Ru Ru Ru Ru Ru Ru Ru Ru Ru Ru Ru Ru Ru Ru Ru Ru Ru Ru Ru Ru Ru Ru Ru Ru Ru Ru Ru Ru Ru Ru Ru Ru Ru Ru Ru Ru Ru Ru Ru Ru Ru Ru Ru Ru Ru Ru Ru Ru Ru Ru Ru Ru Ru Ru Ru Ru Ru P", "lowest_form_A": [[2.03, 3.55, 0.0], [-0.68, 7.32, 0.0], [2.03, 1.07, 1.26], [0.68, 5.48, 1.33], [0.68, 5.48, 25.62], [2.03, 1.07, 25.69], [4.73, 3.55, 0.0], [2.03, 7.32, 0.0], [4.73, 1.07, 1.26], [3.38, 5.48, 1.33], [3.38, 5.48, 25.62], [4.73, 1.07, 25.69], [7.44, 3.55, 0.0], [4.73, 7.32, 0.0], [7.44, 1.07, 1.26], [6.08, 5.48, 1.33], [6.08, 5.48, 25.62], [7.44, 1.07, 25.69], [0.67, 3.08, 2.32], [-0.68, 7.54, 2.61], [-0.68, 5.1, 3.56], [2.03, 1.34, 3.83], [0.68, 7.1, 4.8], [0.68, 3.34, 4.98], [0.68, 0.89, 6.01], [-0.68, 5.32, 6.21], [2.03, 2.89, 7.23], [0.68, 7.33, 7.41], [0.68, 4.88, 8.45], [0.68, 1.11, 8.62], [-0.68, 6.86, 9.6], [2.03, 3.13, 9.88], [2.0, 0.72, 10.81], [0.68, 5.11, 11.09], [0.67, 2.7, 12.12], [-0.79, 7.18, 12.11], [-0.79, 4.54, 13.48], [2.03, 0.85, 13.48], [-0.78, 7.18, 14.84], [0.68, 2.7, 14.83], [0.68, 5.11, 15.86], [2.0, 0.72, 16.14], [2.03, 3.13, 17.07], [-0.69, 6.86, 17.35], [0.68, 1.11, 18.33], [0.68, 4.88, 18.5], [0.68, 7.33, 19.54], [2.03, 2.89, 19.72], [-0.68, 5.32, 20.74], [0.68, 0.89, 20.94], [0.68, 3.34, 21.96], [0.68, 7.1, 22.15], [2.03, 1.34, 23.12], [-0.68, 5.1, 23.38], [-0.68, 7.54, 24.34], [0.67, 3.08, 24.63], [3.38, 3.08, 2.32], [2.03, 7.54, 2.61], [2.03, 5.1, 3.56], [4.73, 1.34, 3.83], [3.38, 7.1, 4.8], [3.38, 3.33, 4.99], [3.38, 0.89, 6.01], [2.03, 5.32, 6.21], [4.73, 2.88, 7.22], [3.38, 7.32, 7.41], [3.38, 4.88, 8.45], [3.38, 1.11, 8.63], [2.04, 6.86, 9.6], [4.73, 3.11, 9.86], [4.73, 0.69, 10.81], [3.4, 5.11, 11.12], [3.39, 2.68, 12.12], [2.14, 7.18, 12.11], [2.14, 4.54, 13.48], [4.73, 0.87, 13.47], [2.13, 7.18, 14.84], [3.39, 2.68, 14.83], [3.4, 5.11, 15.83], [4.73, 0.69, 16.14], [4.73, 3.11, 17.09], [2.04, 6.86, 17.36], [3.38, 1.11, 18.32], [3.38, 4.88, 18.5], [3.38, 7.32, 19.53], [4.73, 2.88, 19.73], [2.03, 5.32, 20.74], [3.38, 0.89, 20.94], [3.38, 3.33, 21.96], [3.38, 7.1, 22.15], [4.73, 1.34, 23.12], [2.03, 5.1, 23.39], [2.03, 7.54, 24.34], [3.38, 3.08, 24.63], [6.08, 3.08, 2.32], [4.73, 7.54, 2.61], [4.73, 5.1, 3.56], [7.44, 1.34, 3.83], [6.08, 7.1, 4.8], [6.08, 3.33, 4.99], [6.08, 0.89, 6.01], [4.73, 5.32, 6.21], [7.44, 2.89, 7.23], [6.08, 7.32, 7.41], [6.08, 4.88, 8.45], [6.09, 1.11, 8.63], [4.73, 6.88, 9.61], [7.44, 3.13, 9.88], [7.46, 0.72, 10.81], [6.06, 5.11, 11.12], [6.07, 2.68, 12.12], [4.73, 7.15, 12.19], [4.73, 4.64, 13.47], [7.44, 0.85, 13.47], [4.73, 7.15, 14.76], [6.07, 2.68, 14.83], [6.06, 5.11, 15.83], [7.46, 0.72, 16.14], [7.44, 3.13, 17.07], [4.73, 6.88, 17.34], [6.09, 1.11, 18.32], [6.08, 4.88, 18.5], [6.08, 7.32, 19.53], [7.44, 2.89, 19.72], [4.73, 5.32, 20.74], [6.08, 0.89, 20.94], [6.08, 3.33, 21.96], [6.08, 7.1, 22.15], [7.44, 1.34, 23.12], [4.73, 5.1, 23.39], [4.73, 7.54, 24.34], [6.08, 3.08, 24.63], [0.68, 6.2, 13.47]], "top_of_the_easiest_route_A": [[2.03, 3.55, 0.0], [-0.68, 7.32, 0.0], [2.03, 1.07, 1.26], [0.68, 5.48, 1.33], [0.68, 5.48, 25.62], [2.03, 1.07, 25.69], [4.73, 3.55, 0.0], [2.03, 7.32, 0.0], [4.73, 1.07, 1.26], [3.38, 5.48, 1.33], [3.38, 5.48, 25.62], [4.73, 1.07, 25.69], [7.44, 3.55, 0.0], [4.73, 7.32, 0.0], [7.44, 1.07, 1.26], [6.08, 5.48, 1.33], [6.08, 5.48, 25.62], [7.44, 1.07, 25.69], [0.67, 3.08, 2.31], [-0.68, 7.53, 2.6], [-0.68, 5.1, 3.56], [2.03, 1.34, 3.82], [0.68, 7.1, 4.79], [0.68, 3.33, 4.97], [0.68, 0.89, 6.0], [-0.68, 5.32, 6.19], [2.03, 2.88, 7.2], [0.68, 7.32, 7.4], [0.68, 4.88, 8.42], [0.68, 1.1, 8.6], [-0.68, 6.86, 9.58], [2.06, 3.14, 9.8], [2.02, 0.7, 10.79], [0.68, 5.13, 11.08], [0.8, 2.64, 11.95], [-0.68, 7.24, 12.1], [2.05, 0.82, 13.48], [-0.68, 7.24, 14.85], [0.79, 2.64, 15.0], [0.68, 5.13, 15.87], [2.02, 0.7, 16.16], [2.06, 3.14, 17.15], [-0.68, 6.86, 17.37], [0.67, 1.1, 18.35], [0.68, 4.87, 18.53], [0.68, 7.32, 19.55], [2.03, 2.88, 19.75], [-0.68, 5.32, 20.76], [0.68, 0.89, 20.95], [0.68, 3.33, 21.98], [0.68, 7.1, 22.16], [2.03, 1.34, 23.13], [-0.68, 5.1, 23.4], [-0.68, 7.53, 24.34], [0.68, 3.08, 24.64], [3.38, 3.08, 2.31], [2.03, 7.54, 2.6], [2.03, 5.1, 3.55], [4.73, 1.34, 3.82], [3.38, 7.1, 4.79], [3.38, 3.33, 4.97], [3.38, 0.88, 6.0], [2.03, 5.32, 6.19], [4.73, 2.88, 7.2], [3.38, 7.32, 7.41], [3.38, 4.9, 8.42], [3.38, 1.1, 8.6], [2.02, 6.86, 9.61], [4.71, 3.14, 9.8], [4.74, 0.7, 10.79], [3.38, 5.12, 11.12], [3.38, 2.73, 12.13], [2.02, 7.15, 12.18], [2.04, 4.66, 13.47], [4.72, 0.82, 13.48], [2.02, 7.15, 14.77], [3.38, 2.73, 14.83], [3.38, 5.12, 15.83], [4.74, 0.7, 16.16], [4.7, 3.14, 17.15], [2.02, 6.86, 17.34], [3.38, 1.1, 18.36], [3.38, 4.89, 18.53], [3.38, 7.32, 19.54], [4.73, 2.88, 19.75], [2.03, 5.32, 20.76], [3.38, 0.88, 20.96], [3.38, 3.33, 21.98], [3.38, 7.1, 22.16], [4.73, 1.34, 23.13], [2.03, 5.1, 23.4], [2.03, 7.54, 24.35], [3.38, 3.08, 24.64], [6.08, 3.08, 2.31], [4.73, 7.54, 2.6], [4.73, 5.1, 3.55], [7.44, 1.34, 3.82], [6.08, 7.1, 4.79], [6.09, 3.33, 4.97], [6.08, 0.89, 6.0], [4.73, 5.32, 6.19], [7.44, 2.88, 7.2], [6.08, 7.32, 7.4], [6.08, 4.88, 8.42], [6.09, 1.1, 8.6], [4.74, 6.86, 9.6], [7.44, 3.1, 9.82], [7.44, 0.65, 10.8], [6.08, 5.13, 11.08], [5.96, 2.64, 11.96], [4.74, 7.14, 12.18], [4.71, 4.66, 13.47], [7.44, 0.76, 13.47], [4.74, 7.15, 14.77], [5.97, 2.64, 14.99], [6.08, 5.13, 15.87], [7.44, 0.65, 16.15], [7.44, 3.1, 17.13], [4.74, 6.86, 17.34], [6.09, 1.1, 18.35], [6.08, 4.88, 18.53], [6.08, 7.32, 19.55], [7.44, 2.88, 19.75], [4.73, 5.32, 20.76], [6.08, 0.89, 20.95], [6.09, 3.33, 21.98], [6.08, 7.1, 22.16], [7.44, 1.34, 23.13], [4.73, 5.1, 23.4], [4.73, 7.54, 24.35], [6.08, 3.08, 24.64], [-0.68, 5.29, 13.48], [-0.67, 3.16, 13.47]]}, "notes_on_the_results": {"doubts": ["For P as an interstitial, or on a site beside an interstitial Ru atom, at the boundary: in this narrow cell it can travel through its periodic image, by a closed row of displaced atoms or by leaving a part of itself behind, which is no lone defect's route. Such forms, and the hops whose proposed paths do so, were set aside. "]}, "run_times": ["search for forms and paths on the learned potential PET-MAD, 38 runs (95 to 133 atoms): 2 to 2,038 s each on 8 vCPUs (AMD EPYC, AMD EPYC 9755, Intel Xeon).", "search for forms and paths on the learned potential PET-MAD, 4 runs (131 to 133 atoms): 31 to 2,196 s each on 16 vCPUs (AMD EPYC, Intel Xeon, Intel Xeon Platinum 8375C).", "force constants on the learned potential PET-MAD, from which DFT's optimiser starts, 22 runs (131 to 133 atoms): 41 to 194 s each on 8 vCPUs (AMD EPYC, AMD EPYC 9755, Intel Xeon).", "r²SCAN relaxations of forms, paths and saddles in the DFT code, 35 runs (131 to 133 atoms): 11 to 161 s each on one H100.", "r²SCAN single point, with a search for lower electronic states, in the DFT code, 14 runs (131 to 133 atoms): 46 to 66 s each on one H100.", "PBEsol stresses of the perfect crystal, for its lattice, in the DFT code (2 atoms): 13 s on 16 vCPUs (AMD EPYC).", "PBEsol single point, with a search for lower electronic states, in the DFT code, 8 runs (131 to 133 atoms): 22 to 29 s each on one H100.", "RPBE stresses of the perfect crystal, for its lattice, in the DFT code (2 atoms): 13 s on 16 vCPUs (AMD EPYC).", "RPBE single point, with a search for lower electronic states, in the DFT code, 8 runs (131 to 133 atoms): 25 to 47 s each on one H100.", "r²SCAN single point, with a search for lower electronic states, in the DFT code (132 atoms): 51 s on one H200.", "PBEsol single point, with a search for lower electronic states, in the DFT code (132 atoms): 24 s on one H200.", "RPBE single point, with a search for lower electronic states, in the DFT code (132 atoms): 26 s on one H200.", "r²SCAN relaxations of forms, paths and saddles in the DFT code, 12 runs (95 to 97 atoms): 143 to 4,014 s each on 8 vCPUs (AMD EPYC, Intel Xeon).", "r²SCAN single point, with a search for lower electronic states, in the DFT code, 9 runs (95 to 97 atoms): 567 to 1,346 s each on 8 vCPUs (AMD EPYC, Intel Xeon).", "PBEsol single point, with a search for lower electronic states, in the DFT code, 6 runs (95 to 97 atoms): 238 to 523 s each on 8 vCPUs (AMD EPYC, AMD EPYC 9755).", "RPBE single point, with a search for lower electronic states, in the DFT code, 6 runs (95 to 97 atoms): 251 to 505 s each on 8 vCPUs (AMD EPYC, AMD EPYC 9755)."]}